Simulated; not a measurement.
{"series": "A free film of monoclinic (P2₁/c) HfO2 with (-101) faces, 8 layers of cations thick, at its crystal's own lattice, with n × (HF taken up) on each face of the cell", "what_changes": "the number n", "about": "These values are gathered from the members' own records, and the series may have further members that aren't given here. A pair of members is compared in the methods that have both. The methods disagree on it if two put it in opposite orders, each by more than any stated margin, and it's otherwise too close to tell if one is within that margin. Signs are counted likewise. A percentage is null where the mean size is within the margin. Agreement between methods doesn't show that they're right.", "quantities": [{"quantity": "the mean surface energy of its two faces, against free HF at 0 K, in J/m²", "methods_and_checks": ["Single points, in VASP unless another code is named, on r²SCAN+rVV10 structures that the learned potential PET-MAD searched, at 0 K with static nuclei. One-shot HSE06 is HSE06's energy and levels on r²SCAN+rVV10's orbitals, without self-consistency. It hasn't been checked against measurements. A search with twice the effort, from another seed, found a lower form, by over 0.02 J/m², in 3 of 34 films with an ending or moved ions that keep their phase. The largest gain was 0.09 J/m², or 8% of their mean surface energy. The records give the forms so found, but a film with no such start may have missed as much."], "members": [{"member": "n = 1", "r²SCAN+rVV10": 0.636, "r²SCAN": 0.414, "PBEsol": 0.389, "LDA": 0.511, "one-shot HSE06": 0.317, "HSE06": 0.312}, {"member": "n = 3", "r²SCAN+rVV10": -0.964, "r²SCAN": -1.055, "PBEsol": -0.974, "LDA": -1.219, "one-shot HSE06": -0.92}], "agreement": {"margin": 0.02, "all methods": {"on_each_member's_sign": {"agree": 2, "disagree": 0}, "on_each_pair's_order": {"agree": 1, "disagree": 0}}, "r²SCAN against r²SCAN+rVV10": {"on_each_member's_sign": {"agree": 2, "disagree": 0}, "on_each_pair's_order": {"agree": 1, "disagree": 0}, "mean_difference": -0.157, "mean_absolute_difference_as_percent_of_the_mean_size": 19.6, "mean_absolute_difference_in_changes_between_members_as_percent_of_their_mean_size": 8.2}, "PBEsol against r²SCAN+rVV10": {"on_each_member's_sign": {"agree": 2, "disagree": 0}, "on_each_pair's_order": {"agree": 1, "disagree": 0}, "mean_difference": -0.129, "mean_absolute_difference_as_percent_of_the_mean_size": 16.1, "mean_absolute_difference_in_changes_between_members_as_percent_of_their_mean_size": 14.8}, "LDA against r²SCAN+rVV10": {"on_each_member's_sign": {"agree": 2, "disagree": 0}, "on_each_pair's_order": {"agree": 1, "disagree": 0}, "mean_difference": -0.19, "mean_absolute_difference_as_percent_of_the_mean_size": 23.8, "mean_absolute_difference_in_changes_between_members_as_percent_of_their_mean_size": 8.1}, "one-shot HSE06 against r²SCAN+rVV10": {"on_each_member's_sign": {"agree": 2, "disagree": 0}, "on_each_pair's_order": {"agree": 1, "disagree": 0}, "mean_difference": -0.138, "mean_absolute_difference_as_percent_of_the_mean_size": 22.7, "mean_absolute_difference_in_changes_between_members_as_percent_of_their_mean_size": 22.7}}}, {"quantity": "the film's energy over the compound's usual crystal, against free HF at 0 K, in meV per cation", "methods_and_checks": ["Single points, in VASP unless another code is named, on r²SCAN+rVV10 structures that the learned potential PET-MAD searched, at 0 K with static nuclei. One-shot HSE06 is HSE06's energy and levels on r²SCAN+rVV10's orbitals, without self-consistency. It hasn't been checked against measurements. A search with twice the effort, from another seed, found a lower form, by over 0.02 J/m², in 3 of 34 films with an ending or moved ions that keep their phase. The largest gain was 0.09 J/m², or 8% of their mean surface energy. The records give the forms so found, but a film with no such start may have missed as much."], "members": [{"member": "n = 1", "r²SCAN+rVV10": 172.1, "r²SCAN": 111.9, "PBEsol": 105.3, "LDA": 138.4, "one-shot HSE06": 85.7, "HSE06": 84.3}, {"member": "n = 3", "r²SCAN+rVV10": -260.8, "r²SCAN": -285.4, "PBEsol": -263.5, "LDA": -330.0, "one-shot HSE06": -249.0}], "agreement": {"margin": 3.0, "all methods": {"on_each_member's_sign": {"agree": 2, "disagree": 0}, "on_each_pair's_order": {"agree": 1, "disagree": 0}}, "r²SCAN against r²SCAN+rVV10": {"on_each_member's_sign": {"agree": 2, "disagree": 0}, "on_each_pair's_order": {"agree": 1, "disagree": 0}, "mean_difference": -42.4, "mean_absolute_difference_as_percent_of_the_mean_size": 19.6, "mean_absolute_difference_in_changes_between_members_as_percent_of_their_mean_size": 8.2}, "PBEsol against r²SCAN+rVV10": {"on_each_member's_sign": {"agree": 2, "disagree": 0}, "on_each_pair's_order": {"agree": 1, "disagree": 0}, "mean_difference": -34.7, "mean_absolute_difference_as_percent_of_the_mean_size": 16.1, "mean_absolute_difference_in_changes_between_members_as_percent_of_their_mean_size": 14.8}, "LDA against r²SCAN+rVV10": {"on_each_member's_sign": {"agree": 2, "disagree": 0}, "on_each_pair's_order": {"agree": 1, "disagree": 0}, "mean_difference": -51.4, "mean_absolute_difference_as_percent_of_the_mean_size": 23.8, "mean_absolute_difference_in_changes_between_members_as_percent_of_their_mean_size": 8.2}, "one-shot HSE06 against r²SCAN+rVV10": {"on_each_member's_sign": {"agree": 2, "disagree": 0}, "on_each_pair's_order": {"agree": 1, "disagree": 0}, "mean_difference": -37.3, "mean_absolute_difference_as_percent_of_the_mean_size": 22.7, "mean_absolute_difference_in_changes_between_members_as_percent_of_their_mean_size": 22.7}}}, {"quantity": "the film's gap, in eV", "methods_and_checks": ["Single points, in VASP unless another code is named, on r²SCAN+rVV10 structures that the learned potential PET-MAD searched, at 0 K with static nuclei. One-shot HSE06 is HSE06's energy and levels on r²SCAN+rVV10's orbitals, without self-consistency. The crystals' ionisation energies in HSE06, one-shot or self-consistent, against 9 from photoemission on oxides and GaN: 7% off on average (our mark is 10%), and 3 are too large in size; the changes between them are 71% off (mark 50%), and 24 of 27 go the right way. This missed our marks. A search with twice the effort, from another seed, found a lower form, by over 0.02 J/m², in 3 of 34 films with an ending or moved ions that keep their phase. The largest gain was 0.09 J/m², or 8% of their mean surface energy. The records give the forms so found, but a film with no such start may have missed as much. With hydrogen on the faces, the levels depend on which of several nearly tied arrangements is lowest. In 33 of our first 94 watered films with several forms, those within 0.1 eV of each other differed by over 0.5 eV in the vacuum's step, and by up to 1.9 eV, or 30% of an ionisation energy. One-shot gaps are wider than self-consistent ones by 10% in TiO2, 32% in CeO2, and within 5% of them in our other compounds that had both."], "members": [{"member": "n = 1", "r²SCAN+rVV10": 4.7, "one-shot HSE06": 5.9, "HSE06": 5.81}, {"member": "n = 3", "r²SCAN+rVV10": 4.66, "one-shot HSE06": 5.87}], "agreement": {"margin": 0.05, "all methods": {"on_each_member's_sign": {"agree": 2, "disagree": 0}, "on_each_pair's_order": {"agree": 0, "disagree": 0, "too_close_to_tell": 1}}, "one-shot HSE06 against r²SCAN+rVV10": {"on_each_member's_sign": {"agree": 2, "disagree": 0}, "on_each_pair's_order": {"agree": 0, "disagree": 0, "too_close_to_tell": 1}, "mean_difference": 1.21, "mean_absolute_difference_as_percent_of_the_mean_size": 25.7, "mean_absolute_difference_in_changes_between_members_as_percent_of_their_mean_size": null}}}, {"quantity": "the crystal's ionisation energy through the film's faces, as their mean, in eV", "methods_and_checks": ["Single points, in VASP unless another code is named, on r²SCAN+rVV10 structures that the learned potential PET-MAD searched, at 0 K with static nuclei. One-shot HSE06 is HSE06's energy and levels on r²SCAN+rVV10's orbitals, without self-consistency. The crystals' ionisation energies in HSE06, one-shot or self-consistent, against 9 from photoemission on oxides and GaN: 7% off on average (our mark is 10%), and 3 are too large in size; the changes between them are 71% off (mark 50%), and 24 of 27 go the right way. This missed our marks. A search with twice the effort, from another seed, found a lower form, by over 0.02 J/m², in 3 of 34 films with an ending or moved ions that keep their phase. The largest gain was 0.09 J/m², or 8% of their mean surface energy. The records give the forms so found, but a film with no such start may have missed as much. With hydrogen on the faces, the levels depend on which of several nearly tied arrangements is lowest. In 33 of our first 94 watered films with several forms, those within 0.1 eV of each other differed by over 0.5 eV in the vacuum's step, and by up to 1.9 eV, or 30% of an ionisation energy. One-shot gaps are wider than self-consistent ones by 10% in TiO2, 32% in CeO2, and within 5% of them in our other compounds that had both."], "members": [{"member": "n = 1", "r²SCAN+rVV10": 7.67, "one-shot HSE06": 8.41, "HSE06": 8.46}, {"member": "n = 3", "r²SCAN+rVV10": 8.01, "one-shot HSE06": 8.75}], "agreement": {"margin": 0.05, "all methods": {"on_each_member's_sign": {"agree": 2, "disagree": 0}, "on_each_pair's_order": {"agree": 1, "disagree": 0}}, "one-shot HSE06 against r²SCAN+rVV10": {"on_each_member's_sign": {"agree": 2, "disagree": 0}, "on_each_pair's_order": {"agree": 1, "disagree": 0}, "mean_difference": 0.74, "mean_absolute_difference_as_percent_of_the_mean_size": 9.4, "mean_absolute_difference_in_changes_between_members_as_percent_of_their_mean_size": 0.0}}}, {"quantity": "the energy of the change from the bare film, against free HF at 0 K, in eV for each (HF taken up)", "methods_and_checks": ["Single points, in VASP unless another code is named, on r²SCAN+rVV10 structures that the learned potential PET-MAD searched, at 0 K with static nuclei. One-shot HSE06 is HSE06's energy and levels on r²SCAN+rVV10's orbitals, without self-consistency. It hasn't been checked against measurements. A search with twice the effort, from another seed, found a lower form, by over 0.02 J/m², in 3 of 34 films with an ending or moved ions that keep their phase. The largest gain was 0.09 J/m², or 8% of their mean surface energy. The records give the forms so found, but a film with no such start may have missed as much."], "members": [{"member": "n = 1", "r²SCAN+rVV10": -2.63, "r²SCAN": -2.602, "PBEsol": -2.396, "LDA": -2.603, "one-shot HSE06": -2.503, "HSE06": -2.502}, {"member": "n = 3", "r²SCAN+rVV10": -2.031, "r²SCAN": -1.927, "PBEsol": -1.782, "LDA": -2.117, "one-shot HSE06": -1.727}], "agreement": {"margin": 0.03, "all methods": {"on_each_member's_sign": {"agree": 2, "disagree": 0}, "on_each_pair's_order": {"agree": 1, "disagree": 0}}, "r²SCAN against r²SCAN+rVV10": {"on_each_member's_sign": {"agree": 2, "disagree": 0}, "on_each_pair's_order": {"agree": 1, "disagree": 0}, "mean_difference": 0.066, "mean_absolute_difference_as_percent_of_the_mean_size": 2.8, "mean_absolute_difference_in_changes_between_members_as_percent_of_their_mean_size": 12.7}, "PBEsol against r²SCAN+rVV10": {"on_each_member's_sign": {"agree": 2, "disagree": 0}, "on_each_pair's_order": {"agree": 1, "disagree": 0}, "mean_difference": 0.242, "mean_absolute_difference_as_percent_of_the_mean_size": 10.4, "mean_absolute_difference_in_changes_between_members_as_percent_of_their_mean_size": 2.5}, "LDA against r²SCAN+rVV10": {"on_each_member's_sign": {"agree": 2, "disagree": 0}, "on_each_pair's_order": {"agree": 1, "disagree": 0}, "mean_difference": -0.0295, "mean_absolute_difference_as_percent_of_the_mean_size": 2.4, "mean_absolute_difference_in_changes_between_members_as_percent_of_their_mean_size": 18.9}, "one-shot HSE06 against r²SCAN+rVV10": {"on_each_member's_sign": {"agree": 2, "disagree": 0}, "on_each_pair's_order": {"agree": 1, "disagree": 0}, "mean_difference": 0.215, "mean_absolute_difference_as_percent_of_the_mean_size": 9.2, "mean_absolute_difference_in_changes_between_members_as_percent_of_their_mean_size": 29.5}}}, {"quantity": "the mean surface stress, in N/m", "methods_and_checks": ["Single points, in VASP unless another code is named, on r²SCAN+rVV10 structures that the learned potential PET-MAD searched, at 0 K with static nuclei. One-shot HSE06 is HSE06's energy and levels on r²SCAN+rVV10's orbitals, without self-consistency. It hasn't been checked against measurements. A search with twice the effort, from another seed, found a lower form, by over 0.02 J/m², in 3 of 34 films with an ending or moved ions that keep their phase. The largest gain was 0.09 J/m², or 8% of their mean surface energy. The records give the forms so found, but a film with no such start may have missed as much."], "members": [{"member": "n = 1", "r²SCAN+rVV10": 1.4}, {"member": "n = 3", "r²SCAN+rVV10": 0.72}]}]}